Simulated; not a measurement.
{"formula": "Ta6NbIr", "space_group": "Cmmm", "property": "relaxed structure and formation energy", "method": {"name": "r²SCAN", "program": "our DFT code", "known_error": "On alloys and other crystals with few anions or none in our tests, it missed measured formation enthalpies by 0.05 eV per atom and volumes by 1.5% on average. Its competing phases and elements may have used any of our builds. Put on one zero, their energies agreed within 0.13 meV per atom in nine of ten, but about one magnetic run in fifty ended in another state."}, "notes": ["A learned potential took the relaxation's first steps, and DFT finished it. No distortion of lower symmetry was looked for, except any that an order of spins or orbitals brings, so the crystal may be unstable against one.", "The values with spin–orbit coupling rest on a further run, with no atom moved. All the others leave it out. In our tests on six compounds, our DFT code and VASP differed by 0.01 eV per atom on average in the coupling's effect on the formation energy.", "The hull is built from a list of measured and predicted phases of these elements, in the same method. Most of those were relaxed by a learned potential and then loosely by DFT, which in a few left the potential's cell as it was.", "In our tests the cohesive energies of 22 transition metals missed by 0.4 eV per atom on average, and a compound carries its elements' errors in proportion.", "The states at the Fermi level are averaged over about 0.1 eV.", "A label such as Ta1 counts that element's sites, in the structure's order.", "The formation energy is relative to bcc Ta, bcc Nb and fcc Ir.", "Our list of phases has no other structure of this formula, so none was compared."], "structure": {"cell": {"a": 6.534, "b": 9.186, "c": 4.62}, "sites": [["Ta", "4e", 0.25, 0.25, 0], ["Ta", "4h", 0.2511, 0, 0.5], ["Ta", "4j", 0, 0.2479, 0.5], ["Nb", "2a", 0, 0, 0], ["Ir", "2b", 0.5, 0, 0]], "relaxed_in": "r²SCAN", "before_relaxation": {"source": "a calculated one from the Alexandria database", "space_group": "Cmmm", "cell": {"a": 6.566, "b": 9.257, "c": 4.627}, "sites": [["Ta", "4e", 0.25, 0.25, 0], ["Ta", "4h", 0.251, 0, 0.5], ["Ta", "4j", 0, 0.248, 0.5], ["Nb", "2a", 0, 0, 0], ["Ir", "2b", 0.5, 0, 0]]}}, "values": {"formation_energy_eV_per_atom": -0.235, "energy_above_hull_meV_per_atom": 40, "cohesive_energy_eV_per_atom": 7.9, "band_gap_eV": 0.0, "states_at_fermi_level_per_eV_per_atom": 0.94, "unenhanced_sommerfeld_coefficient_mJ_per_K2_per_mol_of_atoms": 2.21, "density_g_per_cm3": 16.42, "volume_Å3_per_atom": 17.33, "magnetic_order": "none", "formation_energy_with_spin_orbit_eV_per_atom": -0.245, "band_gap_with_spin_orbit_eV": 0.0, "states_at_fermi_level_with_spin_orbit_per_eV_per_atom": 0.93, "dimensions_of_bonding": 3, "is_polar": false, "nearest_neighbours_Å": {"Ta–Ta": 2.81, "Ta–Ir": 2.82, "Ta–Nb": 2.82}, "neighbours": {"Ta1": "2 Ir at 2.82 Å, 2 Nb at 2.82 Å and 10 Ta (4 at 2.83, 4 at 3.26 and 2 at 3.27 Å)", "Ta2": "10 Ta (4 at 2.81 to 2.83 and 6 at 3.25 to 3.28 Å), 2 Ir at 2.82 Å and 2 Nb at 2.83 Å", "Ta3": "10 Ta (2 at 2.81, 6 at 2.83 and 2 at 3.27 Å), 2 Nb at 3.24 Å and 2 Ir at 3.27 Å", "Nb": "12 Ta (4 at 2.82, 4 at 2.83 and 4 at 3.24 Å) and 2 Ir at 3.27 Å", "Ir": "12 Ta (8 at 2.82 and 4 at 3.27 Å) and 2 Nb at 3.27 Å"}, "lowest_mixture_of_other_formulas": [{"formula": "Ta3Ir", "space_group": "Pm-3n", "share_of_atoms": 0.5, "formation_energy_eV_per_atom": -0.542, "structure_is_by_analogy": true}, {"formula": "Ta", "space_group": "P-42_1m", "share_of_atoms": 0.292, "formation_energy_eV_per_atom": -0.01, "lies_below_the_elements_reference": true, "structure_is_from": "the Materials Project"}, {"formula": "Ta2Nb3", "space_group": "C2/m", "share_of_atoms": 0.208, "formation_energy_eV_per_atom": -0.005, "structure_is_by_analogy": true}], "energy_above_that_mixture_meV_per_atom": 40}, "notes_on_the_results": {"notes": ["No lower state came from starting with parallel or opposed spins."]}, "run_times": {"relaxation_and_ground_state": ["The learned potential PET-MAD, first guess at the structure, which DFT may not use (8 atoms): 17 s on 4 vCPUs (AMD EPYC).", "Our DFT code, r²SCAN single point, 9 runs (8 atoms): from 5 s (240 k-points, light settings) to 21 s (672 k-points) on 4 vCPUs (AMD EPYC), summing to 1.9 min.", "Our DFT code, r²SCAN single point, 5 runs (16 atoms, spin-polarised, light settings): from 14 s (144 k-points) to 16 s (128 k-points) on 16 vCPUs (AMD EPYC), summing to 74 s.", "Our DFT code, r²SCAN relaxation, 2 runs (8 atoms): 10 s (256 k-points, 7 steps) and 15 s (672 k-points, 5 steps) on 16 vCPUs (AMD EPYC).", "Our DFT code, r²SCAN single point with band energies (8 atoms, 360 k-points, bands at 260 k-points): 10 s on 16 vCPUs (AMD EPYC).", "Our DFT code, r²SCAN single point with density of states (8 atoms, 175 k-points, 1,400-point k-mesh for the density of states): 9 s on 16 vCPUs (AMD EPYC).", "Our DFT code, r²SCAN+SOC single point with density of states (8 atoms, 175 k-points, 1,400-point k-mesh for the density of states): 25 s on 16 vCPUs (AMD EPYC).", "Together these used 47 vCPU-minutes."]}}